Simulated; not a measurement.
{"formula": "VPt5P", "space_group": "P4/mmm", "property": "relaxed structure and formation energy", "method": {"name": "r²SCAN", "program": "our DFT code", "known_error": "On magnetic metals in our tests, it missed measured formation enthalpies by 0.08 eV per atom and volumes by 2% on average. Its competing phases and elements may have used any of our builds. Put on one zero, their energies agreed within 0.13 meV per atom in nine of ten, but about one magnetic run in fifty ended in another state."}, "notes": ["A learned potential took the relaxation's first steps, and DFT finished it. No distortion of lower symmetry was looked for, except any that an order of spins or orbitals brings, so the crystal may be unstable against one.", "The values with spin–orbit coupling rest on a further run, with no atom moved and the spins started along c. All the others leave it out. In our tests on six compounds, our DFT code and VASP differed by 0.01 eV per atom on average in the coupling's effect on the formation energy.", "The hull is built from a list of measured and predicted phases of these elements, in the same method. Most of those were relaxed by a learned potential and then loosely by DFT, which in a few left the potential's cell as it was.", "In our tests the cohesive energies of 22 transition metals missed by 0.4 eV per atom on average, and a compound carries its elements' errors in proportion.", "The states at the Fermi level are averaged over about 0.1 eV.", "A label such as Pt1 counts that element's sites, in the structure's order.", "The formation energy is relative to bcc V, fcc Pt and black P (measured enthalpies usually start from red P or else from white P, which lies higher).", "Our list of phases has no other structure of this formula, so none was compared.", "r²SCAN can give a metal moments that are too large, or that the real one lacks, and can choose the wrong order."], "values": {"formation_energy_eV_per_atom": -0.527, "energy_above_hull_meV_per_atom": 0, "cohesive_energy_eV_per_atom": 5.74, "band_gap_eV": 0.0, "states_at_fermi_level_per_eV_per_atom": 0.42, "unenhanced_sommerfeld_coefficient_mJ_per_K2_per_mol_of_atoms": 1.0, "density_g_per_cm3": 16.63, "volume_Å3_per_atom": 15.09, "magnetic_order": "ferromagnetic", "kind_of_order_is_decided_in_this_method": true, "net_moment_μB_per_formula_unit": 2.08, "formation_energy_with_spin_orbit_eV_per_atom": -0.493, "band_gap_with_spin_orbit_eV": 0.0, "states_at_fermi_level_with_spin_orbit_per_eV_per_atom": 0.45, "dimensions_of_bonding": 3, "is_polar": false, "nearest_neighbours_Å": {"Pt–P": 2.44, "V–Pt": 2.77}, "neighbours": {"V": "12 Pt (4 at 2.77 and 8 at 2.79 Å) [cuboctahedron]", "Pt1": "4 V at 2.77 Å and 8 Pt at 2.79 Å [cuboctahedron]", "Pt2": "2 P at 2.44 Å (107° apart), 7 Pt (4 at 2.77, 2 at 2.79 and 1 at 2.91 Å) and 2 V at 2.79 Å", "P": "8 Pt at 2.44 Å [PPt₈ cube]"}, "shortest_distances_of_other_pairs_Å": {"V–V": 3.92}, "lowest_mixture_of_other_formulas": [{"formula": "VPt3", "space_group": "Pm-3m", "share_of_atoms": 0.571, "formation_energy_eV_per_atom": -0.524, "structure_is_from": "the Materials Project"}, {"formula": "Pt5P2", "space_group": "C2/c", "share_of_atoms": 0.375, "formation_energy_eV_per_atom": -0.445, "structure_is_from": "the Materials Project"}, {"formula": "PtP2", "space_group": "Pa-3", "share_of_atoms": 0.054, "formation_energy_eV_per_atom": -0.794, "structure_is_from": "the Materials Project"}], "energy_above_that_mixture_meV_per_atom": -18}, "structure": {"cell": {"a": 3.919, "c": 6.876}, "sites": [["V", "1a", 0, 0, 0], ["Pt", "1c", 0.5, 0.5, 0], ["Pt", "4i", 0, 0.5, 0.2886], ["P", "1d", 0.5, 0.5, 0.5]], "relaxed_in": "r²SCAN", "before_relaxation": {"source": "a calculated one from the Alexandria database", "space_group": "P4/mmm", "cell": {"a": 3.947, "c": 6.909}, "sites": [["V", "1a", 0, 0, 0], ["Pt", "1c", 0.5, 0.5, 0], ["Pt", "4i", 0, 0.5, 0.2876], ["P", "1d", 0.5, 0.5, 0.5]]}}, "run_times": {"relaxation_and_ground_state": ["The learned potential PET-OMat, first guess at the structure, which DFT may not use (7 atoms): 9 s on 4 vCPUs (AMD EPYC).", "Our DFT code, r²SCAN single point, 11 runs: from 8 s (7 atoms, 96 k-points, spin-polarised) to 30 s (7 atoms, 810 k-points, spin-polarised) on 4 vCPUs (AMD EPYC), summing to 3.3 min.", "Our DFT code, r²SCAN single point, 6 runs (spin-polarised): from 13 s (14 atoms, 216 k-points, light settings) to 45 s (28 atoms, 242 k-points) on 16 vCPUs (AMD EPYC), summing to 2.2 min.", "Our DFT code, r²SCAN relaxation, 2 runs (spin-polarised): 16 s (7 atoms, 384 k-points, 5 steps) and 21 s (14 atoms, 168 k-points, 4 steps) on 16 vCPUs (AMD EPYC).", "Our DFT code, r²SCAN single point with band energies (7 atoms, 968 k-points, bands at 205 k-points, spin-polarised): 15 s on 16 vCPUs (AMD EPYC).", "Our DFT code, r²SCAN single point with density of states (7 atoms, 216 k-points, 1,728-point k-mesh for the density of states, spin-polarised): 10 s on 16 vCPUs (AMD EPYC).", "Our DFT code, r²SCAN+SOC single point with density of states (7 atoms, 216 k-points, 1,728-point k-mesh for the density of states): 25 s on 16 vCPUs (AMD EPYC).", "Together these used 72 vCPU-minutes."]}}